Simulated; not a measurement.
{"formula": "RuIrO4", "space_group": "I4_1md", "property": "magnetic ordering temperature, exchange couplings and magnons", "method": {"name": "r²SCAN linear response, with a classical Monte Carlo", "program": "The DFT code and UppASD 6.0.2"}, "notes": ["These values belong to the calculated collinear order, which may well not be the real one, and another order would have others.", "The spins are turned slightly, with all the electrons free to relax, and the energy is mapped on E = −Σ J e·e over pairs of unit vectors, so a positive J favours parallel spins.", "The Curie–Weiss temperature is much rougher than an ordering temperature, and can have the wrong sign where couplings compete.", "A coupling's neighbours are the number of such pairs that an atom of its first site has, on average.", "The values leave out spin–orbit coupling.", "The remaining notes are on the crystal's structure and ground state.", "Without a U, r²SCAN can turn an insulating oxide or halide with moments into a metal.", "The magnetic orders were compared without spin–orbit coupling, which is strong on Ru, and can change which is lowest.", "r²SCAN can give a metal moments that are too large, or that the real one lacks, and can choose the wrong order."], "caution": "Some of these results are doubtful; see the notes after them.", "structure": {"cell": {"a": 6.344, "c": 6.286}, "sites": [["Ru", "4a", 0, 0, 0], ["Ir", "4a", 0, 0, 0.4986], ["O", "8b", 0, 0.1926, 0.7502], ["O", "8b", 0, 0.1926, 0.2484]], "relaxed_in": "r²SCAN", "starting_structure": "a calculated one from the Open Quantum Materials Database"}, "values": {"neel_temperature_K": 293, "mean_field_temperature_K": 389, "curie_weiss_temperature_K": -121, "model_keeps_the_order": true, "magnon_bandwidth_meV": 474, "fastest_magnon_speed_km_per_s": 160, "slowest_magnon_speed_km_per_s": 65, "mean_spins_with_what_they_induce_μB": {"Ru": 0.55}, "chief_couplings": [{"pair": "Ru–Ru", "distance_Å": 3.54, "neighbours": 4, "spins": "opposed", "J_meV": -16.0}, {"pair": "Ru–Ru", "distance_Å": 5.48, "neighbours": 8, "spins": "parallel", "J_meV": -0.46}, {"pair": "Ru–Ru", "distance_Å": 5.68, "neighbours": 4, "spins": "opposed", "J_meV": 1.7}, {"pair": "Ru–Ru", "distance_Å": 6.29, "neighbours": 2, "spins": "parallel", "J_meV": 4.0}, {"pair": "Ru–Ru", "distance_Å": 6.34, "neighbours": 2, "spins": "parallel", "J_meV": 12.7}, {"pair": "Ru–Ru", "distance_Å": 6.34, "neighbours": 2, "spins": "parallel", "J_meV": 1.3}, {"pair": "Ru–Ru", "distance_Å": 7.27, "neighbours": 8, "spins": "opposed", "J_meV": -0.6}, {"pair": "Ru–Ru", "distance_Å": 12.69, "neighbours": 2, "spins": "parallel", "J_meV": 1.4}, {"pair": "Ru–Ru", "distance_Å": 12.69, "neighbours": 2, "spins": "parallel", "J_meV": -0.2}]}, "ground_state": {"method": "r²SCAN", "program": "dft", "energy_above_hull_meV_per_atom": 0, "magnetic_order": "antiferromagnetic"}, "notes_on_the_results": {"notes": ["An oxide or a halide without a gap is often a false metal, whose couplings can be far from the real crystal's.", "In this calculation it is a metal. The moment on Ir (0.20 μB) counts as induced, and not as a spin. Induced moments are by Hirshfeld's partitioning.", "All of one atom's couplings add up to: Ru +101 meV. In such a sum each counts as positive where it favours this order. The model fades them out between 12 and 24 Å, and each sum is of the faded ones, though the chief couplings are given whole. In the model, parallel spins lie 66 meV per spin above this order, with the structure held.", "In the model this order is stable against every small turn, so no spiral, canting or other order lies lower.", "Moments this small change their size as they turn, which the model leaves out, so the temperatures may be wrong by a factor of two or more.", "The magnons are from linear spin-wave theory without anisotropy. The higher magnons would be broadened by the electrons' spin flips. The model holds these small moments at a fixed size, so its magnons may be far off.", "The response is on a k-mesh of 729 points, with a smearing of 0.1 eV.", "A metal's distant couplings converge slowly. In our test on 142 metals of up to 16 atoms, by the force theorem, a k-mesh 1.5 times as fine, with the couplings faded out by 36 Å, changed the mean-field temperature by a median 1%. It changed those stiffnesses and magnon speeds that we would give as values by a median 3%, and one in ten by over 14%, and it reversed the order's stability against small turns in 9 of the metals.", "The remaining notes are on the crystal's structure and ground state.", "Spin–orbit coupling takes the ground state's density of states at the Fermi level from 0.23 to 0.28 per eV per atom."]}, "run_times": {"this_property": ["r²SCAN single point (12 atoms, 5×5×5 k-mesh, spin-polarised, light settings): 12 s on 4 vCPUs (AMD EPYC).", "r²SCAN single point with exchange couplings (12 atoms, 9×9×9 k-mesh, spin-polarised): 16 min on 8 vCPUs (Intel Xeon).", "UppASD, classical Heisenberg Monte Carlo temperature scan with the model's ground state and spin waves (2 spins and 922 couplings per cell, supercells of some thousands of spins): 8.3 min on 2 vCPUs (Intel Xeon).", "Together these used 2.4 vCPU-hours."]}}